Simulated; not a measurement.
{"formula": "K6Au2HgO", "space_group": "C2/m", "property": "Mössbauer parameters", "of": {"nucleus": "197Au"}, "method": {"name": "r²SCAN", "program": "dft", "known_error": "Those of linear gold(I) were 11 to 38% too small, and those of square-planar gold(III) up to 1.9 mm/s off, most of all where the measured one is near zero."}, "notes": ["Spin–orbit coupling is left out, which can move the gradients at and beside Au and Hg. In our tests it moved some heavy elements' by next to nothing, and Bi's in Bi₂Se₃ by over half.", "The line was fitted to shifts from −1.47 to +2.45 mm/s, so one outside that range may be further off."], "structure": {"cell": {"a": 9.043, "b": 9.849, "c": 8.36, "beta": 114.13}, "sites": [["K", "4i", 0.2048, 0, 0.4467], ["K", "8j", 0.0623, 0.33, 0.7759], ["Au", "4i", 0.2203, 0, 0.8385], ["Hg", "2a", 0, 0, 0], ["O", "2d", 0, 0.5, 0.5]], "relaxed_in": "r²SCAN", "starting_structure": "a calculated one from the Alexandria database"}, "values": {"sites": {"Au": {"isomer_shift_mm_per_s": null, "quadrupole_splitting_mm_per_s": -1.2, "Vzz_1e21_V_per_m2": -10.8, "asymmetry": 0.51, "Vzz_axis": "towards a neighbouring Hg"}}}, "ground_state": {"method": "r²SCAN", "program": "dft", "energy_above_hull_meV_per_atom": 36, "magnetic_order": "none"}, "notes_on_the_results": {"notes": ["The parameters are for atoms at rest. Velocities are for the γ ray of 77.3 keV. The splitting has the sign of eQVzz, for the ground level's tabulated quadrupole moment Q of +547 mb (Stone, IAEA, INDC(NDS)-0833, 2021).", "At Au the isomer shift comes out as +6.97 mm/s.", "By Löwdin's projections in the DFT code, Au's d orbitals hold 9.92 electrons, and dxy + dx²−y² − (dxz + dyz)/2 − dz² is +0.02, with z along the axis of Vzz. These counts move charge from anions to cations, so they compare only between sites with like neighbours, and to about 0.03 electron. A positive imbalance makes Vzz more positive, but uneven p orbitals, which aren't counted, often outweigh it.", "The isomer shift is against a source in Pt, from the density at the nucleus by a straight line that is fitted to the measured shifts of 12 sites. It misses those by nearly a fifth of their range, so the shift isn't given as a value."]}, "run_times": {"this_property": ["r²SCAN single point with electric field gradients (10 atoms, 1,215 k-points): 2.0 min on 16 vCPUs (Intel Xeon).", "r²SCAN single point with electric field gradients on a coarser k-mesh as a check (10 atoms, 700 k-points): 5.2 min on 4 vCPUs (Intel Xeon).", "r²SCAN single point (10 atoms, 288 k-points): 22 s on 16 vCPUs (Intel Xeon).", "Together these used 58 vCPU-minutes."]}}